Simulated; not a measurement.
{"property": "XPS core-level shifts at a defect", "host": "rhombohedral LaAlO₃", "formula": "LaAlO3", "space_group": "R-3c", "defect": "N on a site of O next to a vacancy of O", "symbol": "N_O–v_O(-1)", "charge": -1, "series": ["Core-level shifts of N in rhombohedral LaAlO₃", "Core-level shifts of the host's atoms around a guest on a site of O next to a vacancy of O in rhombohedral LaAlO₃"], "method": "Every value is calculated by DFT, and not measured, in the plane-wave PAW program VASP 6.6.1. The cell has 160 sites, on a lattice from r²SCAN in our DFT code, with one mean-value k-point, a cutoff of 410 eV and the PAW files Al_GW, La, N and O. The start is the lowest state of this charge in an earlier search of many sites, shapes and spins, in r²SCAN and HSE06. Its relaxation is in the meta-GGA r²SCAN, as a closed shell. That state's bonds, charges and core levels are used to choose at most three atoms, within 5.5 Å of the defect. On that structure, r²SCAN, the screened hybrid HSE06 and the GGA PBEsol give each one's binding energy as the difference of two total energies (ΔSCF), without and with a whole core hole. Its electron leaves the cell, the valence electrons relax, and the atoms and the other core electrons are held. The hole has no spin, and there is no spin–orbit coupling. Such an energy holds a constant of the PAW file, so only its shift is given, from a reference in the same supercell. Our own code aligns each cell with the perfect one by its far atoms' core levels, and takes out the potential of a charged defect's images, as Kumagai and Oba's point charges (Phys. Rev. B 89, 195205) in the crystal's calculated static permittivity. Bader charges are from critic2, with the smooth valence density summed in the whole density's basins, so they can differ from all-electron ones. The warm-ups start from neutral atoms' density, which in a charged cell draws a harmless warning from VASP's mixer (BRMIX).", "definitions": "A positive shift is to a higher binding energy. It's that between two peaks of one sample, with one Fermi level, in the limit of few defects. A defect that moves the Fermi level also moves all the peaks together, which isn't counted. A charged defect's own potential is counted, with no screening by free carriers or by a nearby defect of the other sign. The initial-state part is from the Kohn–Sham core level in the ground state, and the screening part is the rest, which is negative where the electrons screen the hole better than at the reference. The final state is the one that an SCF with a closed shell reached, and there are no satellites, widths or intensities. Few atoms lie beside a dilute defect, so a shift doesn't show that its peak could be seen. A small v is a vacancy.", "lab_check": "This method missed its lab check, whose mark was a mean miss of 25%. On 36 shifts of a host's atom with one or two known bonds changed, r²SCAN's mean miss was 0.63 eV, or 56% of the measured shifts' mean size (59% in HSE06 and 52% in PBEsol). Of the 34 that were measured at 0.3 eV or more, it gave 33 the right sign and 1 almost no shift, but it gave the smaller shift of Si–H in silicon the wrong sign. All are lines of O, C, Si, Ge or As, so no metal's line was checked, and none was measured at a lone defect in a bulk crystal. They are of the same bond at a surface, at an interface or in a film, where its strain, screening and charge differ. Our shift was too large in 13 of the 14 where our defect was charged (mostly O–H), and too small in 15 of the 22 where it was neutral. On 6 shifts between two forms of a guest, mostly in heavily doped or implanted samples, r²SCAN's mean miss was 2.55 eV (89%), with every sign right. Most of that miss is from two shifts in SiO₂ between forms of opposite charge, which it made about 2.5 times too large.", "known_error": "In our tests in r²SCAN, a cell about twice as large moved 35 shifts at 16 charged defects by a mean 0.02 eV (1.5% of their mean size) and at most 0.08, and 12 shifts at 6 neutral ones by a mean 0.04 eV (6%) and at most 0.15, at a deep defect in silicon. A cutoff of 600 eV with harder PAW files for the light elements moved 20 shifts by a mean 0.01 eV (0.7%). Like atoms' core levels in the perfect cells differ by up to 0.04 eV, and mostly by under 0.01, so a shift of under 0.1 eV means little. Searching 61 defects again, with three times the random moves, found a lower state at 7 of their 183 stable charges (4%).", "notes": ["In our tests on a few gas molecules, the frozen core of this PAW file for Al put two Al 2p shifts a mean 0.15 eV (12%) off all-electron ΔSCF's in PySCF."], "lines": [{"line": "N 1s", "atom": "N1", "which": "the defect's own N", "neighbours_in_r²SCAN": "2 Al at 1.89 to 1.91 Å and 4 La at 2.51 to 2.71 Å", "Bader_charge_in_r²SCAN_e": -2.05, "against": "the line of N_O(-1) in the same crystal", "shift_eV": {"r²SCAN": 0.1, "HSE06": 0.09, "PBEsol": 0.11}, "agreement_between_methods": "The three methods don't settle the sign, as at least one is within 0.1 eV of zero. They span 0.02 eV.", "parts_in_r²SCAN_eV": {"initial_state": 0.19, "screening": -0.09}, "alignment_and_images_included_in_r²SCAN_eV": -0.03, "reference_sites_in_r²SCAN": [{"neighbours": "2 Al at 1.90 Å and 4 La at 2.46 to 2.76 Å", "Bader_charge_e": -2.02}]}, {"line": "Al 2p", "atom": "Al2", "which": "the Al whose bonds the defect changes most, or one of several such, which is on or near a site of its own, 1.9 Å from the nearest part of the defect", "neighbours_in_r²SCAN": "1 N at 1.89 Å and 4 O at 1.89 to 1.92 Å", "Bader_charge_in_r²SCAN_e": 2.17, "against": "the line of Al in the perfect crystal", "shift_eV": {"r²SCAN": -0.96, "HSE06": -0.95, "PBEsol": -0.85}, "agreement_between_methods": "The three methods agree on the sign. They span 0.11 eV, or 12% of their mean size.", "parts_in_r²SCAN_eV": {"initial_state": -0.48, "screening": -0.48}, "alignment_and_images_included_in_r²SCAN_eV": -0.15, "reference_sites_in_r²SCAN": [{"neighbours": "6 O at 1.90 Å", "Bader_charge_e": 2.52}]}, {"line": "O 1s", "atom": "O17", "which": "of the O at and around the defect, the one with the largest initial-state shift, which is on or near a site of its own, 2.7 Å from the nearest part of the defect", "neighbours_in_r²SCAN": "2 Al at 1.88 to 1.92 Å and 4 La at 2.52 to 2.81 Å", "Bader_charge_in_r²SCAN_e": -1.56, "against": "the line of O in the perfect crystal", "shift_eV": {"r²SCAN": -0.23, "HSE06": -0.24, "PBEsol": -0.21}, "agreement_between_methods": "The three methods agree on the sign. They span 0.03 eV, or 13% of their mean size.", "parts_in_r²SCAN_eV": {"initial_state": -0.21, "screening": -0.02}, "alignment_and_images_included_in_r²SCAN_eV": -0.15, "reference_sites_in_r²SCAN": [{"neighbours": "2 Al at 1.90 Å and 4 La at 2.52 to 2.85 Å", "Bader_charge_e": -1.55}]}], "structure_in_r²SCAN": {"shape": "One N lies on a 6-fold site of O, with 2 Al at 1.89 to 1.91 Å and 4 La at 2.51 to 2.71 Å. A 6-fold site of O is empty, 2.66 Å from the N.", "largest_force_eV_per_Å": 0.02, "triplet_above_the_closed_shell_at_this_structure_and_k_point_eV": 1.85, "nearest_and_most_shifted_atoms": {"columns": "atom, x, y and z (Å from the defect's middle), Bader charge (e), and initial-state shift (eV; Al 2p, La 3d, N 1s and O 1s) from its own site in the perfect crystal, or for one of the defect's own atoms from its reference", "rows": ["N1 -0.680 0.304 1.099 -2.05 +0.19", "Al2 -0.602 -1.241 0.013 +2.17 -0.48", "Al3 -0.574 1.882 2.171 +2.50 -0.42", "Al4 2.117 0.322 -2.199 +1.94 -0.08", "La5 -0.559 1.813 -1.049 +1.97 -0.46", "La6 -3.187 0.334 1.078 +2.10 -0.41", "La7 -0.567 -1.167 3.217 +2.10 -0.34", "La8 2.027 0.320 1.064 +2.01 -0.50", "La9 -0.574 -1.215 -3.268 +2.04 -0.41", "O10 1.963 -1.257 -3.236 -1.58 +0.02", "O11 0.841 1.189 -3.306 -1.58 +0.06", "O12 -0.432 -2.733 -1.164 -1.58 -0.06", "O13 2.213 1.893 -1.126 -1.57 +0.08", "O14 3.355 -0.545 -1.059 -1.58 +0.00", "O15 0.866 -1.963 1.009 -1.58 -0.07", "O16 -1.999 -0.580 -1.123 -1.57 -0.03", "O17 0.874 2.560 1.116 -1.56 -0.21", "La18 2.090 -2.748 -1.099 +2.07 -0.44"]}, "references": {"N_O(-1)": "One N lies on a 6-fold site of O, with 2 Al at 1.90 Å and 4 La at 2.46 to 2.76 Å."}, "primitive_cell_Å": ["-2.6844 1.5498 4.3704", "-2.6844 -1.5498 -4.3704", "0.0000 -3.0997 4.3704"], "supercell_matrix": [[-1, 1, -1], [-1, 1, 3], [3, 1, -1]], "nearest_image_Å": 13.1}, "run_times": ["r²SCAN relaxation in VASP, with core levels and a triplet's single point, 2 runs (159 to 160 atoms): 1,467 to 1,645 s each on 16 vCPUs (AMD EPYC).", "r²SCAN relaxation of the perfect cell in VASP, with core levels (160 atoms): 335 s on 16 vCPUs (Intel Xeon).", "r²SCAN single point in VASP, and its Bader charges in critic2, 3 runs (159 to 160 atoms): 338 to 793 s each on 16 vCPUs (AMD EPYC, Intel Xeon).", "r²SCAN single points without a core hole and with each, in VASP, from a semilocal warm-up, 4 runs (159 to 160 atoms): 584 to 2,133 s each on 16 vCPUs (AMD EPYC, Intel Xeon).", "HSE06 single point without a core hole, in VASP, from a semilocal warm-up, 3 runs (159 to 160 atoms): 1,533 to 1,975 s each on 16 vCPUs (AMD EPYC).", "HSE06 single point with a core hole, in VASP, from a semilocal warm-up, 6 runs (159 to 160 atoms): 1,308 to 3,769 s each on 16 vCPUs (AMD EPYC, Intel Xeon).", "PBEsol single points without a core hole and with each, in VASP, from a semilocal warm-up, 4 runs (159 to 160 atoms): 331 to 1,221 s each on 16 vCPUs (AMD EPYC).", "PBEsol single point without a core hole, in VASP, from a semilocal warm-up (160 atoms): 353 s on 16 vCPUs (AMD EPYC)."]}